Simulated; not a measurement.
{"formula": "Cu2CdGeTeSe3", "space_group": "Cm", "property": "point defect", "of": {"defect": "F on Se's site", "site": ["Se", "2a", 0.8868, 0, 0.7536]}, "method": {"name": "HSE06 supercell at one k-point, with the atoms held where r²SCAN+rVV10 left them after a search in PBEsol, and corrected for its size", "program": "VASP 6.6.1, with our DFT code for the band gap and the permittivities, our DFT code for the step to the valence-band top, and pydefect 0.10.1 for the correction", "known_error": "Twenty donors' levels were 0.13 eV from measured ones on average, but the eight deeper than 0.1 eV were 0.3 off and the worst 1.2. Any check of this hybrid's levels against measurement, here or in the notes, used r²SCAN's step from the supercell's highest filled level to the valence-band top. None was repeated with the hybrid's own step, which is used here. That step is calculated in our DFT code, and is taken to be the same in VASP."}, "notes": ["Only the nearest neighbours are listed, so longer bonds may be left out.", "The remaining notes are on the crystal's structure and ground state.", "The ground state's two gaps alone don't show whether spin–orbit coupling has inverted the bands.", "r²SCAN+rVV10 puts Cu's and Ag's filled d levels too high, so such a compound's gap is typically 0.6 to 1.1 eV too narrow, and can close."], "caution": "Some of these results are doubtful; see the notes after them.", "values": {"host_band_gap_eV": 0.8, "stable_charges": [1, -1], "transition_levels": [{"charges": "+1/-1", "above_valence_band_eV": 0.59, "below_conduction_band_eV": 0.21}]}, "structure": {"cell": {"a": 8.29, "b": 8.259, "c": 6.937, "beta": 125.91}, "sites": [["Cu", "4b", 0, 0.2365, 0], ["Cd", "2a", 0.4921, 0, 0.4749], ["Ge", "2a", 0.978, 0, 0.4824], ["Te", "2a", 0.3632, 0, 0.7678], ["Se", "2a", 0.8868, 0, 0.7536], ["Se", "4b", 0.3545, 0.2704, 0.2157]], "relaxed_in": "r²SCAN+rVV10", "starting_structure": "a calculated one from the Open Quantum Materials Database"}, "ground_state": {"method": "r²SCAN+rVV10", "program": "our DFT code", "energy_above_hull_meV_per_atom": 17, "magnetic_order": "none"}, "notes_on_the_results": {"notes": ["Charges from +1 to −1 were calculated, in a supercell of 48 atoms whose images lie 10.8 Å apart. There, at one mean-value k-point, away from Γ, VASP relaxed twelve defect structures with PBEsol, and then, with r²SCAN+rVV10, the best at each charge that the defect held. A relaxation stops, often at its first step in the second functional, once it is predicted to gain under 4 meV more in the first or 8 meV in the second, and that gain is counted. One that runs out of steps may have up to 50 meV left. The size correction (after Kumagai and Oba) uses a static permittivity of 12.7 to 13.5 by axis, from our DFT code's perturbation theory with r²SCAN. That functional gives this crystal a direct gap of only 0.16 eV, so the permittivity is a rough one, from a coarse k-mesh that avoids the points of high symmetry. Of two sites it is on the one that is lowest at a charge of +1, by 0.34 eV in PBEsol. Its other charges were started only there, and on another site its levels may differ.", "VASP then ran HSE06 on three of the defect's structures and on the perfect cell, with the atoms held. Those are the states that were stable in r²SCAN or might become so, and the hybrid hasn't tested any other charge. The valence-band top is the perfect cell's highest level, moved by HSE06's own step from its k-point to the true top, and the gap of 0.8 eV is HSE06's by our DFT code. These values leave out spin–orbit coupling, which narrows the ground state's gap by 0.07 eV. The step from the perfect cell's highest filled level to the valence-band top is 0.15 eV, by two HSE06 runs in our DFT code on r²SCAN+rVV10's structures: the perfect supercell at its one k-point, and the crystal's own cell on a k-mesh. Having only one k-point shifts that level, usually downwards through the exact exchange, and counting the step from it cancels that error.", "As the Fermi level rises through the gap, the defect's charge goes from +1 to −1. (+1/−1) lies 0.59 eV above the valence-band top and 0.21 eV below the conduction-band bottom. It takes more than one electron at once (negative U), and there the charge 0 lies 0.20 eV higher by a hydrogen-like estimate.", "Counting from the valence-band top, the study from r²SCAN+rVV10's energies, in the same gap, has (+1/−1) at 0.44 eV.", "At a charge of +1, it has 1 Ge at 1.84 Å and 1 Cd at 2.43 Å, where Se had 2 Cu at 2.40 Å, 1 Ge at 2.40 Å and 1 Cd at 2.65 Å (of which 2 Cu are now 3.72 Å away), and lies 1.0 Å off the site. At a charge of −1, it has 2 Cu at 2.13 Å and 1 Cd at 2.31 Å, where Se had 2 Cu at 2.40 Å, 1 Ge at 2.40 Å and 1 Cd at 2.65 Å (of which 1 Ge is now 2.99 Å away), and lies 0.8 Å off the site."]}, "run_times": {"this_property": ["Our DFT code, r²SCAN single point, 2 runs (8 atoms): 12 s (60 k-points) and 26 s (200 k-points) on 4 vCPUs (AMD EPYC).", "Our DFT code, r²SCAN single point with band energies (8 atoms, 128 k-points, bands at 172 k-points): 19 s on 16 vCPUs (AMD EPYC).", "Our DFT code, r²SCAN single point with band energies (8 atoms, 128 k-points, bands at 15 k-points): 20 s on 4 vCPUs (AMD EPYC).", "Our DFT code, HSE06 single point with band energies, 2 runs (8 atoms, 75 k-points): 2.6 min (bands at 5 k-points) and 2.8 min (bands at 3 k-points) on 16 vCPUs (AMD EPYC).", "Our DFT code, HSE06 single point (8 atoms, 75 k-points): 73 s on 16 vCPUs (AMD EPYC).", "Our DFT code, r²SCAN single point with band energies (8 atoms, 100 k-points, bands at 4 k-points): 16 s on 4 vCPUs (AMD EPYC).", "Our DFT code, r²SCAN DFPT permittivity and Born charges with their ground state (8 atoms, 45 k-points): 3.2 min on 16 vCPUs (AMD EPYC).", "Our DFT code, r²SCAN DFPT Γ-point phonons with their ground state (8 atoms, 45 k-points): 16 min on 16 vCPUs (AMD EPYC).", "pydefect, finite-size charge corrections, 19 runs: 2 to 4 s each on 4 vCPUs (AMD EPYC), summing to 48 s.", "Our DFT code, HSE06 single point of the perfect supercell for the step to the valence-band top (48 atoms, 1 k-point): 53 s on 16 vCPUs (Intel Xeon).", "Our DFT code, HSE06 single point with band edges for the step to the valence-band top (8 atoms, 125 k-points): 2.9 min on 16 vCPUs (Intel Xeon).", "Its runs, timed or not, include those on the perfect crystal, and the semilocal search for the defect's structures."]}}